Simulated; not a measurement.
{"formula": "La3Mg7In2", "space_group": "R-3m", "property": "relaxed structure and formation energy", "method": {"name": "r²SCAN", "program": "dft", "known_error": "On alloys and other crystals with few anions or none in our tests, it missed measured formation enthalpies by 0.05 eV per atom and volumes by 1.5% on average. Its competing phases and elements may have used any of our builds. Put on one zero, their energies agreed within 0.13 meV per atom in nine of ten, but about one magnetic run in fifty ended in another state."}, "notes": ["A learned potential took the relaxation's first steps, and DFT finished it. No distortion of lower symmetry was looked for, except any that an order of spins or orbitals brings, so the crystal may be unstable against one.", "The hull is built from a list of measured and predicted phases of these elements, in the same method. Most of those were relaxed by a learned potential and then loosely by DFT, which in a few left the potential's cell as it was.", "The states at the Fermi level are averaged over about 0.1 eV.", "A label such as La1 counts that element's sites, in the structure's order.", "The formation energy is relative to double hcp La, hcp Mg and tetragonal In.", "Our list of phases has no other structure of this formula, so none was compared."], "structure": {"cell": {"a": 6.183, "c": 29.538}, "sites": [["La", "3a", 0, 0, 0], ["La", "6c", 0, 0, 0.1448], ["Mg", "3b", 0, 0, 0.5], ["Mg", "18h", 0.1651, 0.8349, 0.2522], ["In", "6c", 0, 0, 0.3343]], "relaxed_in": "r²SCAN", "before_relaxation": {"source": "a calculated one from the Alexandria database", "space_group": "R-3m", "cell": {"a": 6.188, "c": 29.54}, "sites": [["La", "3a", 0, 0, 0], ["La", "6c", 0, 0, 0.1449], ["Mg", "3b", 0, 0, 0.5], ["Mg", "18h", 0.1647, 0.8353, 0.2511], ["In", "6c", 0, 0, 0.3344]]}}, "values": {"formation_energy_eV_per_atom": -0.23, "energy_above_hull_meV_per_atom": 100, "cohesive_energy_eV_per_atom": 2.61, "band_gap_eV": 0.0, "states_at_fermi_level_per_eV_per_atom": 0.83, "unenhanced_sommerfeld_coefficient_mJ_per_K2_per_mol_of_atoms": 1.96, "density_g_per_cm3": 4.16, "volume_Å3_per_atom": 27.17, "magnetic_order": "none", "dimensions_of_bonding": 3, "is_polar": false, "nearest_neighbours_Å": {"Mg–In": 2.98, "Mg–Mg": 3.06, "La–In": 3.57, "La–Mg": 3.62}, "neighbours": {"La1": "6 In at 3.57 Å, 12 Mg at 3.91 Å and 2 La at 4.28 Å", "La2": "12 Mg (6 at 3.62 and 6 at 3.63 Å) and 4 La (3 at 3.80 and 1 at 4.28 Å)", "Mg1": "6 Mg at 3.10 Å and 6 La at 3.63 Å [icosahedron]", "Mg2": "2 In at 2.98 and 3.00 Å, 5 Mg (2 at 3.06, 1 at 3.10 and 2 at 3.12 Å) and 5 La (2 at 3.62, 1 at 3.63 and 2 at 3.91 Å) [icosahedron]", "In": "6 Mg (3 at 2.98 and 3 at 3.00 Å), 3 La at 3.57 Å and 3 In at 3.57 Å"}, "lowest_mixture_of_other_formulas": [{"formula": "LaMgIn", "space_group": "P-62m", "share_of_atoms": 0.5, "formation_energy_eV_per_atom": -0.542, "structure_is_by_analogy": true}, {"formula": "La2Mg17", "space_group": "P6_3/mmc", "share_of_atoms": 0.288, "formation_energy_eV_per_atom": -0.093, "structure_is_from": "the Materials Project"}, {"formula": "LaMg3", "space_group": "Fm-3m", "share_of_atoms": 0.212, "formation_energy_eV_per_atom": -0.152, "structure_is_from": "the Materials Project"}], "energy_above_that_mixture_meV_per_atom": 100}, "notes_on_the_results": {"notes": ["Weak moments appear on a coarse mesh of k-points, but not on the finest."]}, "run_times": {"relaxation_and_ground_state": ["The learned potential PET-MAD, first guess at the structure, which DFT may not use (12 atoms): 11 s on 4 vCPUs (AMD EPYC).", "r²SCAN single point, 9 runs (12 atoms): from 11 s (108 k-points, light settings) to 79 s (108 k-points, spin-polarised, light settings) on 4 vCPUs (Intel Xeon), summing to 5.6 min.", "r²SCAN single point, 5 runs (spin-polarised): from 10 s (24 atoms, 64 k-points, light settings) to 27 s (24 atoms, 54 k-points, light settings) on 16 vCPUs (AMD EPYC), summing to 88 s.", "r²SCAN relaxation, 2 runs (12 atoms, 108 k-points, spin-polarised, 5 steps): 12 to 18 s each on 16 vCPUs (AMD EPYC).", "r²SCAN single point with band energies (12 atoms, 196 k-points, bands at 98 k-points): 8 s on 16 vCPUs (AMD EPYC).", "Together these used 57 vCPU-minutes."]}}